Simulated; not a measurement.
{"formula": "NaIrIn3", "space_group": "Cmmm", "property": "optical response and colour of a metal", "method": {"name": "r²SCAN", "program": "dft", "known_error": "In our tests on 21 metals, its reflectance near 633 nm missed the measured one by 4 percentage points in the median, but by 19 to 28 in copper, TiN and AuAl₂, and in an earlier test by 38 in VN."}, "notes": ["The spectrum is that of independent particles, without local fields or spin–orbit coupling. The free electrons' damping isn't calculated, but taken as 0.1 eV. The transitions between bands are smeared by 0.1 eV, and their lifetimes, which would smooth peaks and dips, are left out.", "A reflectance is a flat surface's at normal incidence, and the colour is that of its mirror reflection in daylight. They and ε are means over polarisations. The film is free-standing and has that mean ε, and the sunlight is AM1.5G. The sphere is far smaller than the wavelength, and a value for a range is a mean over photon energy.", "The lowest plasmon is taken as the first energy at which ε₁ rises through zero with an ε₂ under 2, or under 5 if that zero is sharp. The strongest peak of energy loss can lie far higher. Over 8 eV ε₁ often grazes zero, so the plasmon can be many eV wide, and another zero could have counted. Its energy hasn't been tested against measurement."], "values": {"unscreened_plasma_energy_of_free_electrons_eV": 3.99, "least_unscreened_plasma_energy_over_polarisations_eV": 3.27, "polarisation_of_plasmon_and_onset": "along c", "lowest_plasmon_eV": 12.37, "interband_onset_eV": null, "reflectance_percent": {"450 nm": 53, "550 nm": 55, "633 nm": 55, "650 nm": 54}, "permittivity_at_633_nm": {"ε1": 0.04, "ε2": 22}, "interband_ε2": {"0.5 eV": 54, "0.75 eV": 33, "1 eV": 17, "1.25 eV": 19, "1.5 eV": 24, "2 eV": 22, "3 eV": 13, "5 eV": 6.1}, "colour_CIELAB": {"L*": 79, "a*": -1, "b*": 1, "C*": 1}, "sunlight_absorbed_by_an_opaque_piece_percent": 42, "daylight_through_a_10_nm_film_percent": 23, "width_of_hyperbolic_range_eV": 0.0, "absorption_of_a_small_sphere_in_water_um2_per_um3": {"400 to 700 nm": 16, "700 to 1350 nm": 6.2}, "mean_interband_ε2_from_800_to_2500_nm": 27}, "structure": {"cell": {"a": 8.618, "b": 12.668, "c": 4.114}, "sites": [["Na", "4i", 0, 0.2926, 0], ["Ir", "4g", 0.3024, 0, 0], ["In", "2a", 0, 0, 0], ["In", "2c", 0.5, 0, 0.5], ["In", "8q", 0.1973, 0.1366, 0.5]], "relaxed_in": "r²SCAN", "starting_structure": "a calculated one from the Alexandria database"}, "ground_state": {"method": "r²SCAN", "program": "dft", "energy_above_hull_meV_per_atom": 22, "magnetic_order": "none"}, "notes_on_the_results": {"notes": ["The free electrons' plasma energy is 3.99 eV (3.9 along a, 3.3 along b and 4.6 along c). The plasmon is given for light polarised along c, where the crystal conducts best. That polarisation's ε₁ first rises through zero at 1.19 eV, but with an ε₂ of 22 that is too damped to count as a plasmon. The lowest zero that is sharp, or has little loss, is the plasmon at 12.37 eV.", "Up to 8 eV, the mean ε₂ of the transitions between bands has a local peak of 25 at 1.6 eV. For light polarised along c, the ε₂ of the transitions between bands is already over 1 at 0.3 eV, the lowest energy that is looked at, so no onset is given. A clear window, in which it stays under 1 just above the plasmon, is looked for only where the plasmon lies under 5 eV.", "At 633 nm, by axis, ε is −0.26 + 28i along a, 0.34 + 20i along b and 0.06 + 18i along c. Depending on the polarisation, it reflects 59% along a, 54% along b and 52% along c, a contrast of 7 points.", "The absorption of a small sphere of it in water has no strong, clear peak between 0.5 and 5 eV, but rises to 86 μm² per μm³ by 5 eV. The sphere's plasmon needs ε₁ near −3.5 and a small ε₂.", "From 1.37 eV to 2.13 eV, ε₁ is negative for one polarisation and positive for another, and that is the widest of several such stretches. But to count as hyperbolic it has to be larger in size than ε₂ in both, and no such range is 0.05 eV wide. Within that stretch it comes nearest at 1.60 eV, where ε is 9.3 + 31i along a, −1.4 + 23i along b and −6.3 + 22i along c."]}, "run_times": {"this_property": ["r²SCAN single point with independent-particle optics (10 atoms, 288 k-points, 144-point k-mesh for the optics, 141 bands, k·p interpolation between the k-points): 91 s on 4 vCPUs (Intel Xeon)."]}}